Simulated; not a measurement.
{"formula": "CaSnS3", "space_group": "P2_1/c", "property": "Mössbauer parameters", "of": {"nucleus": "119Sn"}, "method": {"name": "r²SCAN+rVV10", "program": "dft", "known_error": "In our tests its isomer shifts missed 27 measured ones by 0.12 mm/s on average, and its splittings were typically a quarter off, and too large for tin(II)."}, "notes": ["The parameters are for atoms at rest. Velocities are for the γ ray of 23.87 keV. The splitting has the sign of eQVzz, for the excited level's tabulated quadrupole moment Q of −132 mb (Stone, IAEA, INDC(NDS)-0833, 2021).", "The isomer shift is against CaSnO₃ or SnO₂, from the density at the nucleus by a straight line that is fitted to the measured shifts of 27 sites. How well it ranks similar crystals hasn't been tested.", "Spin–orbit coupling is left out, which can move the gradients at and beside Sn. In our tests it moved some heavy elements' by next to nothing, and Bi's in Bi₂Se₃ by over half.", "The remaining notes are on the crystal's structure and ground state.", "The gap in r²SCAN+rVV10 is typically 20 to 30% too narrow, by our tests."], "caution": "The crystal's structure or ground state is in some doubt; see the notes after the results.", "structure": {"cell": {"a": 10.145, "b": 7.551, "c": 7.131, "beta": 108.28}, "sites": [["Ca", "4e", 0.1549, 0.1132, 0.4146], ["Sn", "4e", 0.2683, 0.6494, 0.468], ["S", "4e", 0.0399, 0.7316, 0.9078], ["S", "4e", 0.3113, 0.1141, 0.823], ["S", "4e", 0.3701, 0.6079, 0.8268]], "relaxed_in": "r²SCAN+rVV10", "starting_structure": "a calculated one from the Alexandria database"}, "values": {"sites": {"Sn": {"isomer_shift_mm_per_s": 1.33, "quadrupole_splitting_mm_per_s": 0.96, "Vzz_1e21_V_per_m2": -11.3, "asymmetry": 0.37, "Vzz_axis": "at 15° to its shortest bond (to S)"}}}, "ground_state": {"method": "r²SCAN+rVV10", "program": "dft", "energy_above_hull_meV_per_atom": 110, "magnetic_order": "none"}, "notes_on_the_results": {"notes": ["By Löwdin's projections, Sn's valence shell holds 1.16 s and 1.97 p electrons, of which the p orbital along the axis of Vzz holds 0.68 electrons, and the two across it 0.64 each on average. These counts move charge from anions to cations, so they compare only between sites with like neighbours, and to about 0.03 electron. In our tests an imbalance of under 0.2 electron followed the gradient poorly. In a few test crystals an s electron was worth about +3.6 mm/s of shift, and a p electron −0.4.", "The remaining notes are on the crystal's structure and ground state.", "Another structure of this formula, one from the Materials Project in space group Pnma, lies 61 meV per atom below the crystal."]}, "run_times": {"this_property": ["r²SCAN+rVV10 single point with electric field gradients (20 atoms, 72 k-points): 14 s on 16 vCPUs (Intel Xeon).", "r²SCAN+rVV10 single point (20 atoms, 72 k-points): 23 s on 16 vCPUs (Intel Xeon).", "Together these used 9.9 vCPU-minutes."]}}